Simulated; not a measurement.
{"formula": "MgNiF4", "space_group": "I4_1md", "property": "band gap", "method": {"name": "HSE06, without phonons or spin–orbit coupling", "program": "dft", "known_error": "In our tests on 44 magnetic insulators of 3d metals, HSE06 missed the measured gap, mostly an edge of absorption, by 0.7 eV on average, and was usually too wide."}, "notes": ["Excitations within a partly filled d shell can absorb light far below this gap.", "Coordinates of k are in the reciprocal axes of the conventional cell.", "The remaining notes are on the crystal's structure and ground state.", "r²SCAN+U can choose the wrong magnetic order, or give one to a crystal that really has none."], "values": {"band_gap_eV": 6.36, "gap_type": "direct", "valence_top_at": "zone-boundary point k = (1, 0, 0)", "conduction_bottom_at": "zone-boundary point k = (1, 0, 0)", "least_direct_gap_eV": 6.36, "sizes_of_the_largest_moments_within_atomic_spheres_μB": {"Ni": 1.76}}, "structure": {"cell": {"a": 6.57, "c": 6.117}, "sites": [["Mg", "4a", 0, 0, 0], ["Ni", "4a", 0, 0, 0.4972], ["F", "8b", 0, 0.196, 0.7504], ["F", "8b", 0, 0.1982, 0.2456]], "relaxed_in": "r²SCAN+U (U = 2.4 eV on Ni)", "starting_structure": "a calculated one from the Alexandria database"}, "ground_state": {"method": "r²SCAN+U", "program": "dft", "energy_above_hull_meV_per_atom": 1, "band_gap_eV": 5.21, "magnetic_order": "antiferromagnetic"}, "run_times": {"this_property": ["HSE06 single point with band energies (12 atoms, 45 k-points, bands at 4 k-points, spin-polarised): 34 s on 16 vCPUs (AMD EPYC)."]}}